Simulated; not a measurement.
{"formula": "SiTe2", "space_group": "Ibam", "property": "surface energy and band edges", "of": {"face": "(1 1 0)", "termination": "Te, with Te at 1.46 Å and 2 Si at 1.94 Å beneath it as cut"}, "method": {"name": "r²SCAN+rVV10 on a slab, with HSE06 for the band edges that are marked so", "program": "dft", "known_error": "In our tests on ten faces, ionisation energies were on average 0.4 eV off in HSE06 and 0.8 in r²SCAN, and up to 1.1 and 1.7 too low (MgO), and seven faces' affinities 0.3 and 0.4 eV off on average, and up to 0.9 and 1.2; the surface energy is untested."}, "notes": ["Layers, chains or molecules can stay where the learned potential left them, with forces under the limit, so the outer atoms' moves are unsure.", "The cut breaks no bond between nearest neighbours.", "The slab is bare and stoichiometric. A learned potential (PET-OMat) chose its cut and starting positions, from which r²SCAN+rVV10 relaxed it, with its middle held. A reconstruction may have been missed.", "The remaining notes are on the crystal's structure and ground state.", "With spin–orbit coupling a gap in r²SCAN+rVV10 is usually too narrow, so it needn't be nearer the real one than the gap without."], "caution": "The crystal's structure or ground state is in some doubt; see the notes after the results.", "structure": {"cell": {"a": 6.79, "b": 9.488, "c": 6.438}, "sites": [["Si", "4a", 0, 0, 0.25], ["Te", "8j", 0.2185, 0.1326, 0]], "relaxed_in": "r²SCAN+rVV10", "starting_structure": "a guess, made by putting other elements into a known structure and scaling its cell", "slab": {"atoms": 24, "thickness_A": 22.1, "surface_cell": {"a": 6.44, "b": 6.66, "gamma": 61.1}}}, "values": {"surface_energy_J_per_m2": 0.14, "ionisation_energy_eV": 5.15, "electron_affinity_eV": 4.79, "ionisation_energy_hse06_eV": 5.38, "electron_affinity_hse06_eV": 4.6, "gap_at_face_eV": 0.36, "tensile_surface_stress_averaged_over_directions_N_per_m": -0.1, "outer_atoms_move_out_from_slab_middle_A": {"Te": -0.01}}, "ground_state": {"method": "r²SCAN+rVV10", "program": "dft", "energy_above_hull_meV_per_atom": 32, "magnetic_order": "none"}, "notes_on_the_results": {"notes": ["The values leave out spin–orbit coupling, which takes the crystal's gap from 0.36 to 0.22 eV, and can move both band edges.", "The remaining notes are on the crystal's structure and ground state.", "The crystal lies 32 meV per atom above another structure of this formula, one built by analogy with a form of SiS₂, in space group P2_1/c, whose strongest bonds, judged by their lengths, form a three-dimensional network.", "In r²SCAN+rVV10, a gap as narrow as this crystal's is often half the real one, or less."]}, "run_times": {"this_property": ["The learned potential PET-OMat, first guess at the structure, which DFT may not use (6 atoms): 8 s on 4 vCPUs (AMD EPYC).", "The learned potential PET-OMat, screening and relaxations of candidate slabs, 3 runs (at most 128 atoms): from 23 s (1 face) to 2.9 min (13 faces) on 16 vCPUs (AMD EPYC), summing to 3.9 min.", "r²SCAN+rVV10 relaxation in a fixed cell, 6 runs (cell with vacuum): from 11 s (18 atoms, 16 k-points, 4 steps) to 48 s (36 atoms, 16 k-points, 2 steps) on 16 vCPUs, summing to 3.2 min.", "r²SCAN+rVV10 single point, 6 runs (cell with vacuum): from 12 s (18 atoms, 25 k-points) to 35 s (42 atoms, 15 k-points) on 16 vCPUs, summing to 2.4 min.", "r²SCAN+rVV10 single point, 6 runs: from 12 s (6 atoms, 150 k-points) to 34 s (30 atoms, 6 k-points, cell with vacuum) on 4 vCPUs (Intel Xeon), summing to 2.5 min.", "r²SCAN+rVV10 single point with band energies, 3 runs (cell with vacuum): from 25 s (24 atoms, 25 k-points, bands at 13 k-points) to 58 s (36 atoms, 25 k-points, bands at 16 k-points) on 16 vCPUs (Intel Xeon), summing to 2.2 min.", "r²SCAN+rVV10 single point with band energies, 2 runs (6 atoms, bands at 1 k-point): 6 s (75 k-points) and 7 s (108 k-points) on 4 vCPUs (Intel Xeon).", "HSE06 single point with band energies (6 atoms, 75 k-points, bands at 3 k-points): 18 s on 16 vCPUs (Intel Xeon).", "HSE06 single point, 3 runs (cell with vacuum): from 43 s (18 atoms, 9 k-points) to 2.5 min (30 atoms, 6 k-points) on 16 vCPUs (Intel Xeon), summing to 4.0 min.", "Together these used 4.5 vCPU-hours.", "These runs were for 3 cuts of its faces together."]}}